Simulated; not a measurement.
{"material": "amorphous Dy₀.₇Ga₀.₃O₀.₉₁N₀.₃₉ on GaN", "family": "amorphous insulators on GaN and silicon carbide", "design": {"channel": "GaN", "host": "Dy", "guest": "Ga", "share": 0.3, "nitrogen": 0.3}, "what": "one periodic stack of amorphous Dy₀.₇Ga₀.₃O₀.₉₁N₀.₃₉ and GaN(0001), with two interfaces", "formula": "Dy35Ga135H18N142O51", "method": "Quenched from the melt with the learned potential PET-MAD, and partly relaxed in r²SCAN (our DFT code) with the channel's inner planes held. The barriers use this stack's line-up, HSE06 edges for the channel, and dielectric-dependent PBE0 edges for the vibrating glass. The channel is two mirrored halves, whose backs are capped with hydrogen and face each other across a gap.", "check_against_measurements": {"summary": "Barriers for holes were compared with 18 photoemission values from three groups, mostly of simple oxides on GaN. A change of insulator within one group's values was 0.63 eV off, against 1.03 eV for predicting no change, but among the metal oxides alone it was hardly better than predicting no change. Barriers for electrons failed the same check (1.6 eV off, no better than no change), and oxynitrides, the interface's own dipole and the other properties are unchecked.", "properties": {"barrier for holes": {"bar": "missed, with an error in a change of 0.63 eV, where 0.5 was allowed and predicting no change gives 1.03", "least_change_taken_as_resolved": "0.65 eV"}}, "failed": {"barrier for electrons": "an error in a change of 1.63 eV, against a bar of 0.50 and 1.60 for predicting no change"}}, "known_limit": "Against 12 measured cases on GaN and SiC, ten of this method's conduction edges were within about 0.8 eV, as often high as low. MgO's was about 3 eV too low, and that of an oxide of Al and Ti 1.5 eV too high. So a change in the barrier for electrons between insulators was no better than predicting none. Where our DFT code holds a lanthanide's 4f shell in the core, it uses pslibrary's PAW files with an added f projector. That projector was set by agreement with VASP, so a repeat in VASP isn't wholly independent.", "caveats": ["The learned potential treated Dy as Y. DFT has Dy with its 4f shell in the core, so the edges leave out any 4f levels.", "By our own rule, a cell is partly crystallised if its cations' strongest Bragg peak is over half a perfect crystal's. Glassy ones have 0.15 to 0.4 of it, and some lie between.", "The hybrid's gaps of these glasses can miss those of real films by about 2 eV either way. Silica's is 9.9 eV against a measured 8.9 (Afanas'ev and Stesmans, 2000), and MgO's barriers on GaN are 2.3 eV for holes and 0.1 for electrons, against a measured 1.2 and 2.8 (Supardan and colleagues, 2019)."], "quench_ps": 13.8, "partly_crystallised": false, "strongest_bragg_peak_of_the_cations": 0.215, "barriers_ev": {"electrons": 1.544, "holes": -0.834}, "r2scan_gap_at_one_k_point_ev": 0.762, "largest_force_left_ev_angstrom": 0.131, "structure_from_learned_potential": {"lattice_angstrom": [[9.567, 5.524, 0.0], [-9.567, 5.524, 0.0], [0.0, 0.0, 48.815]], "sites_fractional": [["Ga", 0.9984, 0.5006, 0.5746], ["Ga", 0.1625, 0.8264, 0.5761], ["Ga", 0.0033, 0.0001, 0.5812], ["Ga", 0.1629, 0.3303, 0.5715], ["Ga", 0.3288, 0.6637, 0.5752], ["Ga", 0.3275, 0.1674, 0.5799], ["Ga", 0.498, 0.4997, 0.5679], ["Ga", 0.6631, 0.8369, 0.5764], ["Ga", 0.4957, 0.9997, 0.5676], ["Ga", 0.6673, 0.3382, 0.5769], ["Ga", 0.832, 0.6714, 0.577], ["Ga", 0.8352, 0.166, 0.568], ["N", 0.1653, 0.6641, 0.561], ["N", 0.3297, 0.002, 0.5628], ["N", 0.164, 0.1617, 0.5621], ["N", 0.3318, 0.5, 0.5603], ["N", 0.4967, 0.8328, 0.5613], ["N", 0.4971, 0.3303, 0.5627], ["N", 0.6646, 0.6705, 0.5623], ["N", 0.8353, 0.9982, 0.5627], ["N", 0.6661, 0.1686, 0.5624], ["N", 0.8304, 0.5031, 0.5624], ["N", 0.9988, 0.8349, 0.5633], ["N", 0.9964, 0.3345, 0.5597], ["Ga", 0.1664, 0.6668, 0.5216], ["Ga", 0.3297, 0.0001, 0.5216], ["Ga", 0.1657, 0.1639, 0.5225], ["Ga", 0.3322, 0.5004, 0.5203], ["Ga", 0.4996, 0.8312, 0.5209], ["Ga", 0.4987, 0.3304, 0.5217], ["Ga", 0.6688, 0.6686, 0.5213], ["Ga", 0.8352, 0.9979, 0.5218], ["Ga", 0.6671, 0.1686, 0.5203], ["Ga", 0.8334, 0.5014, 0.5223], ["Ga", 0.9999, 0.8342, 0.523], ["Ga", 0.0009, 0.3354, 0.52], ["N", 0.0, 0.5, 0.5085], ["N", 0.1667, 0.8333, 0.5085], ["N", 0.0, 0.0, 0.5085], ["N", 0.1667, 0.3333, 0.5085], ["N", 0.3333, 0.6667, 0.5085], ["N", 0.3333, 0.1667, 0.5085], ["N", 0.5, 0.5, 0.5085], ["N", 0.6667, 0.8333, 0.5085], ["N", 0.5, 0.0, 0.5085], ["N", 0.6667, 0.3333, 0.5085], ["N", 0.8333, 0.6667, 0.5085], ["N", 0.8333, 0.1667, 0.5085], ["Ga", 0.0, 0.5, 0.4684], ["Ga", 0.1667, 0.8333, 0.4684], ["Ga", 0.0, 0.0, 0.4684], ["Ga", 0.1667, 0.3333, 0.4684], ["Ga", 0.3333, 0.6667, 0.4684], ["Ga", 0.3333, 0.1667, 0.4684], ["Ga", 0.5, 0.5, 0.4684], ["Ga", 0.6667, 0.8333, 0.4684], ["Ga", 0.5, 0.0, 0.4684], ["Ga", 0.6667, 0.3333, 0.4684], ["Ga", 0.8333, 0.6667, 0.4684], ["Ga", 0.8333, 0.1667, 0.4684], ["N", 0.1667, 0.6667, 0.4552], ["N", 0.3333, 1.0, 0.4552], ["N", 0.1667, 0.1667, 0.4552], ["N", 0.3333, 0.5, 0.4552], ["N", 0.5, 0.8333, 0.4552], ["N", 0.5, 0.3333, 0.4552], ["N", 0.6667, 0.6667, 0.4552], ["N", 0.8333, 1.0, 0.4552], ["N", 0.6667, 0.1667, 0.4552], ["N", 0.8333, 0.5, 0.4552], ["N", 0.0, 0.8333, 0.4552], ["N", 1.0, 0.3333, 0.4552], ["Ga", 0.1667, 0.6667, 0.4152], ["Ga", 0.3333, 1.0, 0.4152], ["Ga", 0.1667, 0.1667, 0.4152], ["Ga", 0.3333, 0.5, 0.4152], ["Ga", 0.5, 0.8333, 0.4152], ["Ga", 0.5, 0.3333, 0.4152], ["Ga", 0.6667, 0.6667, 0.4152], ["Ga", 0.8333, 1.0, 0.4152], ["Ga", 0.6667, 0.1667, 0.4152], ["Ga", 0.8333, 0.5, 0.4152], ["Ga", 0.0, 0.8333, 0.4152], ["Ga", 1.0, 0.3333, 0.4152], ["N", 0.0, 0.5, 0.402], ["N", 0.1667, 0.8333, 0.402], ["N", 0.0, 0.0, 0.402], ["N", 0.1667, 0.3333, 0.402], ["N", 0.3333, 0.6667, 0.402], ["N", 0.3333, 0.1667, 0.402], ["N", 0.5, 0.5, 0.402], ["N", 0.6667, 0.8333, 0.402], ["N", 0.5, 0.0, 0.402], ["N", 0.6667, 0.3333, 0.402], ["N", 0.8333, 0.6667, 0.402], ["N", 0.8333, 0.1667, 0.402], ["Ga", 0.0, 0.5, 0.362], ["Ga", 0.1667, 0.8333, 0.362], ["Ga", 0.0, 0.0, 0.362], ["Ga", 0.1667, 0.3333, 0.362], ["Ga", 0.3333, 0.6667, 0.362], ["Ga", 0.3333, 0.1667, 0.362], ["Ga", 0.5, 0.5, 0.362], ["Ga", 0.6667, 0.8333, 0.362], ["Ga", 0.5, 0.0, 0.362], ["Ga", 0.6667, 0.3333, 0.362], ["Ga", 0.8333, 0.6667, 0.362], ["Ga", 0.8333, 0.1667, 0.362], ["N", 0.1667, 0.6667, 0.3488], ["N", 0.3333, 1.0, 0.3488], ["N", 0.1667, 0.1667, 0.3488], ["N", 0.3333, 0.5, 0.3488], ["N", 0.5, 0.8333, 0.3488], ["N", 0.5, 0.3333, 0.3488], ["N", 0.6667, 0.6667, 0.3488], ["N", 0.8333, 1.0, 0.3488], ["N", 0.6667, 0.1667, 0.3488], ["N", 0.8333, 0.5, 0.3488], ["N", 0.0, 0.8333, 0.3488], ["N", 1.0, 0.3333, 0.3488], ["H", 0.3333, 1.0, 0.3279], ["H", 0.1667, 0.1667, 0.3279], ["H", 0.3333, 0.5, 0.3279], ["H", 0.5, 0.8333, 0.3279], ["H", 0.6667, 0.6667, 0.3279], ["H", 0.6667, 0.1667, 0.3279], ["H", 0.8333, 0.5, 0.3279], ["H", 0.0, 0.8333, 0.3279], ["H", 1.0, 0.3333, 0.3279], ["Ga", 0.001, 0.5002, 0.9978], ["Ga", 0.1709, 0.8349, 0.9999], ["Ga", 0.0114, 0.0071, 0.9986], ["Ga", 0.1662, 0.3406, 0.0019], ["Ga", 0.3304, 0.6608, 0.0075], ["Ga", 0.3354, 0.1804, 0.0021], ["Ga", 0.5058, 0.5074, 0.0009], ["Ga", 0.6663, 0.8352, 0.0], ["Ga", 0.4979, 0.0072, 0.9978], ["Ga", 0.6706, 0.3379, 0.0075], ["Ga", 0.8421, 0.675, 0.9976], ["Ga", 0.8386, 0.1772, 0.9942], ["N", 0.1652, 0.6657, 0.0134], ["N", 0.3346, 0.0081, 0.0125], ["N", 0.1674, 0.1739, 0.0145], ["N", 0.3418, 0.5031, 0.0163], ["N", 0.4971, 0.8371, 0.0119], ["N", 0.5057, 0.3413, 0.0146], ["N", 0.6743, 0.6729, 0.0127], ["N", 0.8365, 0.0059, 0.0103], ["N", 0.6681, 0.1675, 0.0118], ["N", 0.8377, 0.5065, 0.0125], ["N", 0.0059, 0.8375, 0.0127], ["N", 0.9947, 0.3353, 0.0133], ["Ga", 0.1644, 0.6662, 0.054], ["Ga", 0.3335, 0.0008, 0.0529], ["Ga", 0.1657, 0.1668, 0.0538], ["Ga", 0.3341, 0.4986, 0.0553], ["Ga", 0.5014, 0.8353, 0.0536], ["Ga", 0.4993, 0.3342, 0.0547], ["Ga", 0.6683, 0.6676, 0.0529], ["Ga", 0.8352, 0.0023, 0.0516], ["Ga", 0.6679, 0.1647, 0.0531], ["Ga", 0.8364, 0.5034, 0.0535], ["Ga", 0.0005, 0.8343, 0.0527], ["Ga", 0.9981, 0.3329, 0.0527], ["N", 0.0, 0.5, 0.0663], ["N", 0.1667, 0.8333, 0.0663], ["N", 0.0, 0.0, 0.0663], ["N", 0.1667, 0.3333, 0.0663], ["N", 0.3333, 0.6667, 0.0663], ["N", 0.3333, 0.1667, 0.0663], ["N", 0.5, 0.5, 0.0663], ["N", 0.6667, 0.8333, 0.0663], ["N", 0.5, 0.0, 0.0663], ["N", 0.6667, 0.3333, 0.0663], ["N", 0.8333, 0.6667, 0.0663], ["N", 0.8333, 0.1667, 0.0663], ["Ga", 0.0, 0.5, 0.1064], ["Ga", 0.1667, 0.8333, 0.1064], ["Ga", 0.0, 0.0, 0.1064], ["Ga", 0.1667, 0.3333, 0.1064], ["Ga", 0.3333, 0.6667, 0.1064], ["Ga", 0.3333, 0.1667, 0.1064], ["Ga", 0.5, 0.5, 0.1064], ["Ga", 0.6667, 0.8333, 0.1064], ["Ga", 0.5, 0.0, 0.1064], ["Ga", 0.6667, 0.3333, 0.1064], ["Ga", 0.8333, 0.6667, 0.1064], ["Ga", 0.8333, 0.1667, 0.1064], ["N", 0.1667, 0.6667, 0.1195], ["N", 0.3333, 1.0, 0.1195], ["N", 0.1667, 0.1667, 0.1195], ["N", 0.3333, 0.5, 0.1195], ["N", 0.5, 0.8333, 0.1195], ["N", 0.5, 0.3333, 0.1195], ["N", 0.6667, 0.6667, 0.1195], ["N", 0.8333, 1.0, 0.1195], ["N", 0.6667, 0.1667, 0.1195], ["N", 0.8333, 0.5, 0.1195], ["N", 0.0, 0.8333, 0.1195], ["N", 1.0, 0.3333, 0.1195], ["Ga", 0.1667, 0.6667, 0.1596], ["Ga", 0.3333, 1.0, 0.1596], ["Ga", 0.1667, 0.1667, 0.1596], ["Ga", 0.3333, 0.5, 0.1596], ["Ga", 0.5, 0.8333, 0.1596], ["Ga", 0.5, 0.3333, 0.1596], ["Ga", 0.6667, 0.6667, 0.1596], ["Ga", 0.8333, 1.0, 0.1596], ["Ga", 0.6667, 0.1667, 0.1596], ["Ga", 0.8333, 0.5, 0.1596], ["Ga", 0.0, 0.8333, 0.1596], ["Ga", 1.0, 0.3333, 0.1596], ["N", 0.0, 0.5, 0.1727], ["N", 0.1667, 0.8333, 0.1727], ["N", 0.0, 0.0, 0.1727], ["N", 0.1667, 0.3333, 0.1727], ["N", 0.3333, 0.6667, 0.1727], ["N", 0.3333, 0.1667, 0.1727], ["N", 0.5, 0.5, 0.1727], ["N", 0.6667, 0.8333, 0.1727], ["N", 0.5, 0.0, 0.1727], ["N", 0.6667, 0.3333, 0.1727], ["N", 0.8333, 0.6667, 0.1727], ["N", 0.8333, 0.1667, 0.1727], ["Ga", 0.0, 0.5, 0.2128], ["Ga", 0.1667, 0.8333, 0.2128], ["Ga", 0.0, 0.0, 0.2128], ["Ga", 0.1667, 0.3333, 0.2128], ["Ga", 0.3333, 0.6667, 0.2128], ["Ga", 0.3333, 0.1667, 0.2128], ["Ga", 0.5, 0.5, 0.2128], ["Ga", 0.6667, 0.8333, 0.2128], ["Ga", 0.5, 0.0, 0.2128], ["Ga", 0.6667, 0.3333, 0.2128], ["Ga", 0.8333, 0.6667, 0.2128], ["Ga", 0.8333, 0.1667, 0.2128], ["N", 0.1667, 0.6667, 0.2259], ["N", 0.3333, 1.0, 0.2259], ["N", 0.1667, 0.1667, 0.2259], ["N", 0.3333, 0.5, 0.2259], ["N", 0.5, 0.8333, 0.2259], ["N", 0.5, 0.3333, 0.2259], ["N", 0.6667, 0.6667, 0.2259], ["N", 0.8333, 1.0, 0.2259], ["N", 0.6667, 0.1667, 0.2259], ["N", 0.8333, 0.5, 0.2259], ["N", 0.0, 0.8333, 0.2259], ["N", 1.0, 0.3333, 0.2259], ["H", 0.3333, 1.0, 0.2468], ["H", 0.1667, 0.1667, 0.2468], ["H", 0.3333, 0.5, 0.2468], ["H", 0.5, 0.8333, 0.2468], ["H", 0.6667, 0.6667, 0.2468], ["H", 0.6667, 0.1667, 0.2468], ["H", 0.8333, 0.5, 0.2468], ["H", 0.0, 0.8333, 0.2468], ["H", 1.0, 0.3333, 0.2468], ["O", 0.442, 0.1345, 0.9111], ["O", 0.9931, 0.4866, 0.6115], ["Dy", 0.9783, 0.8917, 0.8793], ["O", 0.944, 0.1649, 0.8086], ["N", 0.4764, 0.6135, 0.7604], ["Ga", 0.9128, 0.2358, 0.7392], ["Dy", 0.4972, 0.9014, 0.8259], ["O", 0.9477, 0.616, 0.8888], ["N", 0.1832, 0.3108, 0.6605], ["O", 0.7048, 0.9994, 0.8493], ["Dy", 0.8441, 0.9931, 0.9438], ["N", 0.3622, 0.2092, 0.6912], ["O", 0.8304, 0.6592, 0.6755], ["N", 0.1008, 0.4215, 0.849], ["Dy", 0.6875, 0.6256, 0.7562], ["Dy", 0.8173, 0.9064, 0.8156], ["Dy", 0.6355, 0.8426, 0.8808], ["Dy", 0.0634, 0.179, 0.6971], ["O", 0.3174, 0.3262, 0.8155], ["O", 0.6545, 0.8584, 0.6129], ["O", 0.2888, 0.4616, 0.7106], ["O", 0.7765, 0.7753, 0.8567], ["O", 0.9957, 0.5128, 0.9604], ["O", 0.807, 0.8478, 0.9105], ["O", 0.3187, 0.6578, 0.6686], ["N", 0.501, 0.1308, 0.7394], ["Dy", 0.8513, 0.5216, 0.6365], ["N", 0.8452, 0.1637, 0.701], ["Dy", 0.869, 0.2194, 0.8569], ["N", 0.6306, 0.8502, 0.6688], ["Ga", 0.6044, 0.6003, 0.8496], ["N", 0.6485, 0.4359, 0.7275], ["Ga", 0.7495, 0.9692, 0.6951], ["O", 0.145, 0.3306, 0.6078], ["Dy", 0.5016, 0.2229, 0.6459], ["N", 0.4162, 0.0005, 0.6564], ["Ga", 0.7743, 0.1661, 0.7969], ["O", 0.5022, 0.5077, 0.9632], ["O", 0.1861, 0.4173, 0.7768], ["Ga", 0.3188, 0.4478, 0.7474], ["O", 0.6687, 0.4672, 0.9134], ["Dy", 0.6545, 0.1695, 0.9281], ["O", 0.1286, 0.8585, 0.8537], ["Dy", 0.0425, 0.6849, 0.9322], ["Dy", 0.4922, 0.6893, 0.6989], ["Dy", 0.1324, 0.6338, 0.8635], ["N", 0.8185, 0.2807, 0.7654], ["Ga", 0.4442, 0.2615, 0.7271], ["N", 0.0322, 0.6231, 0.8175], ["O", 0.5483, 0.7133, 0.831], ["Dy", 0.2669, 0.0313, 0.9425], ["O", 0.1464, 0.9048, 0.9084], ["O", 0.3509, 0.1959, 0.861], ["Ga", 0.6701, 0.5044, 0.6912], ["Dy", 0.2037, 0.2904, 0.8565], ["O", 0.6642, 0.9712, 0.7922], ["O", 0.3223, 0.2818, 0.752], ["O", 0.9069, 0.7793, 0.7361], ["O", 0.0372, 0.0172, 0.9611], ["Dy", 0.468, 0.8337, 0.6399], ["O", 0.5243, 0.5246, 0.678], ["N", 0.3153, 0.1672, 0.6185], ["O", 0.7683, 0.6977, 0.7974], ["Ga", 0.8825, 0.9373, 0.7345], ["Dy", 0.1894, 0.9461, 0.6419], ["Ga", 0.3224, 0.3672, 0.95], ["Dy", 0.3275, 0.9919, 0.8733], ["Dy", 0.1323, 0.1843, 0.7834], ["O", 0.171, 0.8077, 0.6128], ["N", 0.7872, 0.2994, 0.8236], ["N", 0.6465, 0.4524, 0.8527], ["N", 0.9347, 0.954, 0.6893], ["O", 0.0024, 0.5017, 0.6682], ["N", 0.8395, 0.1897, 0.955], ["Ga", 0.345, 0.3676, 0.6811], ["Dy", 0.7985, 0.5224, 0.8151], ["O", 0.4875, 0.0119, 0.9598], ["O", 0.5088, 0.6797, 0.9136], ["O", 0.3376, 0.6542, 0.6119], ["N", 0.1952, 0.4044, 0.9667], ["O", 0.3637, 0.7574, 0.7947], ["Ga", 0.7734, 0.4614, 0.883], ["Dy", 0.8016, 0.8408, 0.6418], ["O", 0.4259, 0.5065, 0.8692], ["N", 0.2113, 0.6136, 0.913], ["O", 0.3821, 0.8261, 0.8656], ["O", 0.6926, 0.3793, 0.6684], ["Dy", 0.6752, 0.644, 0.9359], ["N", 0.685, 0.852, 0.7298], ["Dy", 0.0562, 0.388, 0.9355], ["O", 0.0146, 0.4322, 0.7239], ["Dy", 0.8377, 0.3535, 0.696], ["O", 0.3723, 0.7931, 0.7204], ["O", 0.139, 0.8233, 0.6917], ["O", 0.3872, 0.0262, 0.8236], ["Dy", 0.5092, 0.8451, 0.7573], ["O", 0.0058, 0.0999, 0.8689], ["O", 0.8576, 0.6831, 0.96], ["Dy", 0.4651, 0.3395, 0.8934], ["Dy", 0.1656, 0.6201, 0.701], ["Ga", 0.3291, 0.54, 0.9007], ["O", 0.8161, 0.6768, 0.6147], ["Ga", 0.6568, 0.2926, 0.7556], ["Dy", 0.3806, 0.5661, 0.8018], ["O", 0.6465, 0.8242, 0.962], ["N", 0.0092, 0.0064, 0.6208], ["O", 0.0461, 0.9735, 0.8033], ["O", 0.3475, 0.2229, 0.9651], ["Dy", 0.0247, 0.4253, 0.8046], ["Dy", 0.3728, 0.9901, 0.7019], ["Dy", 0.4501, 0.8072, 0.9385], ["Ga", 0.1598, 0.1975, 0.6287], ["Dy", 0.1647, 0.4925, 0.6374], ["O", 0.6698, 0.3376, 0.6141], ["Dy", 0.1505, 0.8537, 0.8104], ["Dy", 0.4744, 0.258, 0.8209], ["N", 0.0016, 0.1256, 0.7449], ["Ga", 0.9622, 0.8024, 0.6985], ["O", 0.1972, 0.8296, 0.9626], ["O", 0.6262, 0.3913, 0.7854], ["O", 0.79, 0.3024, 0.8924], ["O", 0.622, 0.9709, 0.9143], ["N", 0.28, 0.3523, 0.9119]]}, "structure_after_r2scan": {"lattice_angstrom": [[9.567, 5.524, 0.0], [-9.567, 5.524, 0.0], [0.0, 0.0, 48.815]], "sites_fractional": [["Ga", 0.9971, 0.4992, 0.5752], ["Ga", 0.161, 0.8257, 0.5766], ["Ga", 0.0019, 0.9986, 0.5811], ["Ga", 0.162, 0.3289, 0.572], ["Ga", 0.327, 0.6621, 0.5757], ["Ga", 0.3252, 0.1651, 0.5803], ["Ga", 0.4972, 0.499, 0.5687], ["Ga", 0.6622, 0.8358, 0.5765], ["Ga", 0.495, 0.9983, 0.5684], ["Ga", 0.6655, 0.3367, 0.5775], ["Ga", 0.8312, 0.6694, 0.5773], ["Ga", 0.8349, 0.1655, 0.5689], ["N", 0.1639, 0.6632, 0.5612], ["N", 0.3288, 0.0004, 0.5628], ["N", 0.1635, 0.1612, 0.5619], ["N", 0.3309, 0.4989, 0.5605], ["N", 0.4949, 0.8311, 0.5613], ["N", 0.4959, 0.3294, 0.5629], ["N", 0.6639, 0.6692, 0.5622], ["N", 0.8337, 0.9977, 0.5624], ["N", 0.6655, 0.1675, 0.5624], ["N", 0.8292, 0.5012, 0.5624], ["N", 0.9974, 0.833, 0.563], ["N", 0.9957, 0.3338, 0.5598], ["Ga", 0.1661, 0.6667, 0.522], ["Ga", 0.3296, 1.0, 0.5221], ["Ga", 0.1657, 0.1639, 0.5227], ["Ga", 0.3321, 0.5002, 0.5208], ["Ga", 0.4993, 0.8312, 0.5213], ["Ga", 0.4986, 0.3304, 0.5222], ["Ga", 0.6686, 0.6683, 0.5217], ["Ga", 0.8351, 0.9982, 0.5221], ["Ga", 0.667, 0.1685, 0.5209], ["Ga", 0.8333, 0.5013, 0.5227], ["Ga", 0.9996, 0.8339, 0.5232], ["Ga", 0.0007, 0.3353, 0.5205], ["N", 0.0, 0.5, 0.5085], ["N", 0.1667, 0.8333, 0.5085], ["N", 0.0, 0.0, 0.5085], ["N", 0.1667, 0.3333, 0.5085], ["N", 0.3333, 0.6667, 0.5085], ["N", 0.3333, 0.1667, 0.5085], ["N", 0.5, 0.5, 0.5085], ["N", 0.6667, 0.8333, 0.5085], ["N", 0.5, 0.0, 0.5085], ["N", 0.6667, 0.3333, 0.5085], ["N", 0.8333, 0.6667, 0.5085], ["N", 0.8333, 0.1667, 0.5085], ["Ga", 0.0, 0.5, 0.4684], ["Ga", 0.1667, 0.8333, 0.4684], ["Ga", 0.0, 0.0, 0.4684], ["Ga", 0.1667, 0.3333, 0.4684], ["Ga", 0.3333, 0.6667, 0.4684], ["Ga", 0.3333, 0.1667, 0.4684], ["Ga", 0.5, 0.5, 0.4684], ["Ga", 0.6667, 0.8333, 0.4684], ["Ga", 0.5, 0.0, 0.4684], ["Ga", 0.6667, 0.3333, 0.4684], ["Ga", 0.8333, 0.6667, 0.4684], ["Ga", 0.8333, 0.1667, 0.4684], ["N", 0.1667, 0.6667, 0.4552], ["N", 0.3333, 1.0, 0.4552], ["N", 0.1667, 0.1667, 0.4552], ["N", 0.3333, 0.5, 0.4552], ["N", 0.5, 0.8333, 0.4552], ["N", 0.5, 0.3333, 0.4552], ["N", 0.6667, 0.6667, 0.4552], ["N", 0.8333, 1.0, 0.4552], ["N", 0.6667, 0.1667, 0.4552], ["N", 0.8333, 0.5, 0.4552], ["N", 0.0, 0.8333, 0.4552], ["N", 1.0, 0.3333, 0.4552], ["Ga", 0.1667, 0.6667, 0.4152], ["Ga", 0.3333, 1.0, 0.4152], ["Ga", 0.1667, 0.1667, 0.4152], ["Ga", 0.3333, 0.5, 0.4152], ["Ga", 0.5, 0.8333, 0.4152], ["Ga", 0.5, 0.3333, 0.4152], ["Ga", 0.6667, 0.6667, 0.4152], ["Ga", 0.8333, 1.0, 0.4152], ["Ga", 0.6667, 0.1667, 0.4152], ["Ga", 0.8333, 0.5, 0.4152], ["Ga", 0.0, 0.8333, 0.4152], ["Ga", 1.0, 0.3333, 0.4152], ["N", 0.0, 0.5, 0.402], ["N", 0.1667, 0.8333, 0.402], ["N", 0.0, 0.0, 0.402], ["N", 0.1667, 0.3333, 0.402], ["N", 0.3333, 0.6667, 0.402], ["N", 0.3333, 0.1667, 0.402], ["N", 0.5, 0.5, 0.402], ["N", 0.6667, 0.8333, 0.402], ["N", 0.5, 0.0, 0.402], ["N", 0.6667, 0.3333, 0.402], ["N", 0.8333, 0.6667, 0.402], ["N", 0.8333, 0.1667, 0.402], ["Ga", 0.0, 0.5, 0.362], ["Ga", 0.1667, 0.8333, 0.362], ["Ga", 0.0, 0.0, 0.362], ["Ga", 0.1667, 0.3333, 0.362], ["Ga", 0.3333, 0.6667, 0.362], ["Ga", 0.3333, 0.1667, 0.362], ["Ga", 0.5, 0.5, 0.362], ["Ga", 0.6667, 0.8333, 0.362], ["Ga", 0.5, 0.0, 0.362], ["Ga", 0.6667, 0.3333, 0.362], ["Ga", 0.8333, 0.6667, 0.362], ["Ga", 0.8333, 0.1667, 0.362], ["N", 0.1667, 0.6667, 0.3488], ["N", 0.3333, 1.0, 0.3488], ["N", 0.1667, 0.1667, 0.3488], ["N", 0.3333, 0.5, 0.3488], ["N", 0.5, 0.8333, 0.3488], ["N", 0.5, 0.3333, 0.3488], ["N", 0.6667, 0.6667, 0.3488], ["N", 0.8333, 1.0, 0.3488], ["N", 0.6667, 0.1667, 0.3488], ["N", 0.8333, 0.5, 0.3488], ["N", 0.0, 0.8333, 0.3488], ["N", 1.0, 0.3333, 0.3488], ["H", 0.3333, 1.0, 0.3279], ["H", 0.1667, 0.1667, 0.3279], ["H", 0.3333, 0.5, 0.3279], ["H", 0.5, 0.8333, 0.3279], ["H", 0.6667, 0.6667, 0.3279], ["H", 0.6667, 0.1667, 0.3279], ["H", 0.8333, 0.5, 0.3279], ["H", 0.0, 0.8333, 0.3279], ["H", 1.0, 0.3333, 0.3279], ["Ga", 0.0007, 0.5002, 0.9979], ["Ga", 0.1733, 0.8309, 0.9992], ["Ga", 0.0102, 0.0045, 0.9983], ["Ga", 0.1733, 0.3466, 0.0025], ["Ga", 0.3185, 0.6339, 0.9994], ["Ga", 0.3363, 0.1791, 0.0017], ["Ga", 0.5113, 0.5066, 0.0026], ["Ga", 0.6646, 0.8318, 0.9995], ["Ga", 0.4982, 0.0006, 0.9977], ["Ga", 0.6713, 0.334, 0.0072], ["Ga", 0.8432, 0.6735, 0.997], ["Ga", 0.8405, 0.1753, 0.9939], ["N", 0.1681, 0.6625, 0.0127], ["N", 0.3356, 0.0066, 0.0121], ["N", 0.167, 0.1735, 0.0138], ["N", 0.3474, 0.4985, 0.0178], ["N", 0.4904, 0.8248, 0.0103], ["N", 0.5073, 0.3374, 0.0148], ["N", 0.6788, 0.6739, 0.0131], ["N", 0.8361, 0.003, 0.0102], ["N", 0.6694, 0.1642, 0.0119], ["N", 0.837, 0.5043, 0.0125], ["N", 0.0082, 0.8361, 0.0123], ["N", 0.998, 0.335, 0.013], ["Ga", 0.167, 0.666, 0.0527], ["Ga", 0.3334, 0.0004, 0.0525], ["Ga", 0.1656, 0.1673, 0.0534], ["Ga", 0.3346, 0.5003, 0.0556], ["Ga", 0.4976, 0.8308, 0.0518], ["Ga", 0.4994, 0.334, 0.0546], ["Ga", 0.6692, 0.6685, 0.0529], ["Ga", 0.8346, 0.0014, 0.0513], ["Ga", 0.6676, 0.1638, 0.0529], ["Ga", 0.8364, 0.5034, 0.0533], ["Ga", 0.001, 0.834, 0.0523], ["Ga", 0.9984, 0.333, 0.0526], ["N", 0.0, 0.5, 0.0663], ["N", 0.1667, 0.8333, 0.0663], ["N", 0.0, 0.0, 0.0663], ["N", 0.1667, 0.3333, 0.0663], ["N", 0.3333, 0.6667, 0.0663], ["N", 0.3333, 0.1667, 0.0663], ["N", 0.5, 0.5, 0.0663], ["N", 0.6667, 0.8333, 0.0663], ["N", 0.5, 0.0, 0.0663], ["N", 0.6667, 0.3333, 0.0663], ["N", 0.8333, 0.6667, 0.0663], ["N", 0.8333, 0.1667, 0.0663], ["Ga", 0.0, 0.5, 0.1064], ["Ga", 0.1667, 0.8333, 0.1064], ["Ga", 0.0, 0.0, 0.1064], ["Ga", 0.1667, 0.3333, 0.1064], ["Ga", 0.3333, 0.6667, 0.1064], ["Ga", 0.3333, 0.1667, 0.1064], ["Ga", 0.5, 0.5, 0.1064], ["Ga", 0.6667, 0.8333, 0.1064], ["Ga", 0.5, 0.0, 0.1064], ["Ga", 0.6667, 0.3333, 0.1064], ["Ga", 0.8333, 0.6667, 0.1064], ["Ga", 0.8333, 0.1667, 0.1064], ["N", 0.1667, 0.6667, 0.1195], ["N", 0.3333, 1.0, 0.1195], ["N", 0.1667, 0.1667, 0.1195], ["N", 0.3333, 0.5, 0.1195], ["N", 0.5, 0.8333, 0.1195], ["N", 0.5, 0.3333, 0.1195], ["N", 0.6667, 0.6667, 0.1195], ["N", 0.8333, 1.0, 0.1195], ["N", 0.6667, 0.1667, 0.1195], ["N", 0.8333, 0.5, 0.1195], ["N", 0.0, 0.8333, 0.1195], ["N", 1.0, 0.3333, 0.1195], ["Ga", 0.1667, 0.6667, 0.1596], ["Ga", 0.3333, 1.0, 0.1596], ["Ga", 0.1667, 0.1667, 0.1596], ["Ga", 0.3333, 0.5, 0.1596], ["Ga", 0.5, 0.8333, 0.1596], ["Ga", 0.5, 0.3333, 0.1596], ["Ga", 0.6667, 0.6667, 0.1596], ["Ga", 0.8333, 1.0, 0.1596], ["Ga", 0.6667, 0.1667, 0.1596], ["Ga", 0.8333, 0.5, 0.1596], ["Ga", 0.0, 0.8333, 0.1596], ["Ga", 1.0, 0.3333, 0.1596], ["N", 0.0, 0.5, 0.1727], ["N", 0.1667, 0.8333, 0.1727], ["N", 0.0, 0.0, 0.1727], ["N", 0.1667, 0.3333, 0.1727], ["N", 0.3333, 0.6667, 0.1727], ["N", 0.3333, 0.1667, 0.1727], ["N", 0.5, 0.5, 0.1727], ["N", 0.6667, 0.8333, 0.1727], ["N", 0.5, 0.0, 0.1727], ["N", 0.6667, 0.3333, 0.1727], ["N", 0.8333, 0.6667, 0.1727], ["N", 0.8333, 0.1667, 0.1727], ["Ga", 0.0, 0.5, 0.2128], ["Ga", 0.1667, 0.8333, 0.2128], ["Ga", 0.0, 0.0, 0.2128], ["Ga", 0.1667, 0.3333, 0.2128], ["Ga", 0.3333, 0.6667, 0.2128], ["Ga", 0.3333, 0.1667, 0.2128], ["Ga", 0.5, 0.5, 0.2128], ["Ga", 0.6667, 0.8333, 0.2128], ["Ga", 0.5, 0.0, 0.2128], ["Ga", 0.6667, 0.3333, 0.2128], ["Ga", 0.8333, 0.6667, 0.2128], ["Ga", 0.8333, 0.1667, 0.2128], ["N", 0.1667, 0.6667, 0.2259], ["N", 0.3333, 1.0, 0.2259], ["N", 0.1667, 0.1667, 0.2259], ["N", 0.3333, 0.5, 0.2259], ["N", 0.5, 0.8333, 0.2259], ["N", 0.5, 0.3333, 0.2259], ["N", 0.6667, 0.6667, 0.2259], ["N", 0.8333, 1.0, 0.2259], ["N", 0.6667, 0.1667, 0.2259], ["N", 0.8333, 0.5, 0.2259], ["N", 0.0, 0.8333, 0.2259], ["N", 1.0, 0.3333, 0.2259], ["H", 0.3333, 1.0, 0.2468], ["H", 0.1667, 0.1667, 0.2468], ["H", 0.3333, 0.5, 0.2468], ["H", 0.5, 0.8333, 0.2468], ["H", 0.6667, 0.6667, 0.2468], ["H", 0.6667, 0.1667, 0.2468], ["H", 0.8333, 0.5, 0.2468], ["H", 0.0, 0.8333, 0.2468], ["H", 1.0, 0.3333, 0.2468], ["O", 0.4313, 0.1241, 0.9126], ["O", 0.9881, 0.4812, 0.6118], ["Dy", 0.9665, 0.8559, 0.8779], ["O", 0.94, 0.1525, 0.8059], ["N", 0.4673, 0.604, 0.7621], ["Ga", 0.9087, 0.2236, 0.7388], ["Dy", 0.5003, 0.8942, 0.8271], ["O", 0.9246, 0.6089, 0.8882], ["N", 0.1772, 0.3034, 0.6607], ["O", 0.7168, 0.9879, 0.8473], ["Dy", 0.8427, 0.9918, 0.942], ["N", 0.3575, 0.2017, 0.6903], ["O", 0.8253, 0.6483, 0.6751], ["N", 0.0761, 0.394, 0.847], ["Dy", 0.6756, 0.6078, 0.7577], ["Dy", 0.8372, 0.913, 0.818], ["Dy", 0.6353, 0.8411, 0.8803], ["Dy", 0.0552, 0.1617, 0.6964], ["O", 0.3117, 0.3115, 0.8144], ["O", 0.6518, 0.8568, 0.6127], ["O", 0.2859, 0.4591, 0.7106], ["O", 0.7574, 0.7478, 0.8569], ["O", 0.9963, 0.5126, 0.9605], ["O", 0.8085, 0.8396, 0.91], ["O", 0.3128, 0.6509, 0.6686], ["N", 0.4924, 0.1211, 0.7397], ["Dy", 0.844, 0.5122, 0.6374], ["N", 0.8415, 0.154, 0.7003], ["Dy", 0.8492, 0.2126, 0.8561], ["N", 0.6251, 0.8413, 0.6685], ["Ga", 0.579, 0.5801, 0.8513], ["N", 0.6415, 0.4243, 0.7273], ["Ga", 0.7472, 0.9583, 0.6949], ["O", 0.1404, 0.3259, 0.608], ["Dy", 0.4929, 0.2149, 0.6474], ["N", 0.4079, 0.9919, 0.6568], ["Ga", 0.7618, 0.1466, 0.7956], ["O", 0.5159, 0.5124, 0.9649], ["O", 0.1747, 0.4033, 0.7764], ["Ga", 0.3118, 0.4408, 0.7475], ["O", 0.6473, 0.4525, 0.9137], ["Dy", 0.6546, 0.1703, 0.9283], ["O", 0.133, 0.8267, 0.8542], ["Dy", 0.0411, 0.6794, 0.9313], ["Dy", 0.4873, 0.6819, 0.6988], ["Dy", 0.0943, 0.6003, 0.8628], ["N", 0.8101, 0.2652, 0.7647], ["Ga", 0.4396, 0.2537, 0.7264], ["N", 0.0161, 0.6044, 0.8168], ["O", 0.5162, 0.6898, 0.8347], ["Dy", 0.2476, 0.0285, 0.9424], ["O", 0.1373, 0.8948, 0.9083], ["O", 0.3399, 0.1821, 0.8617], ["Ga", 0.6653, 0.4962, 0.6914], ["Dy", 0.1817, 0.2604, 0.8518], ["O", 0.6564, 0.9525, 0.7921], ["O", 0.3148, 0.274, 0.7504], ["O", 0.8927, 0.7663, 0.7353], ["O", 0.0355, 0.0155, 0.9608], ["Dy", 0.4626, 0.8274, 0.6407], ["O", 0.5196, 0.5161, 0.678], ["N", 0.3106, 0.1624, 0.6187], ["O", 0.7668, 0.6969, 0.7976], ["Ga", 0.8656, 0.9209, 0.7379], ["Dy", 0.1823, 0.9415, 0.6431], ["Ga", 0.3346, 0.3889, 0.9528], ["Dy", 0.3258, 0.9799, 0.8742], ["Dy", 0.1311, 0.1718, 0.7817], ["O", 0.1642, 0.8058, 0.613], ["N", 0.7606, 0.2744, 0.8225], ["N", 0.6257, 0.4355, 0.8529], ["N", 0.9317, 0.9431, 0.6844], ["O", 0.9965, 0.492, 0.6686], ["N", 0.8486, 0.1947, 0.9549], ["Ga", 0.3388, 0.3613, 0.6816], ["Dy", 0.786, 0.5209, 0.8156], ["O", 0.4987, 0.0125, 0.9601], ["O", 0.4994, 0.671, 0.9129], ["O", 0.3322, 0.648, 0.6121], ["N", 0.2319, 0.47, 0.9703], ["O", 0.3499, 0.7501, 0.7964], ["Ga", 0.7497, 0.4502, 0.8831], ["Dy", 0.7987, 0.8341, 0.6419], ["O", 0.3935, 0.4742, 0.8701], ["N", 0.1846, 0.5925, 0.9092], ["O", 0.4372, 0.8612, 0.8715], ["O", 0.6883, 0.369, 0.6689], ["Dy", 0.6764, 0.6412, 0.9348], ["N", 0.6749, 0.8393, 0.7293], ["Dy", 0.0679, 0.3919, 0.9374], ["O", 0.0116, 0.4233, 0.7244], ["Dy", 0.8324, 0.3444, 0.697], ["O", 0.3667, 0.7847, 0.7207], ["O", 0.1324, 0.8143, 0.6926], ["O", 0.3852, 0.0131, 0.8261], ["Dy", 0.5, 0.8296, 0.758], ["O", 0.9979, 0.0538, 0.8613], ["O", 0.8563, 0.6789, 0.9594], ["Dy", 0.4384, 0.3219, 0.8955], ["Dy", 0.1602, 0.6104, 0.7016], ["Ga", 0.3163, 0.53, 0.8999], ["O", 0.8112, 0.6685, 0.6146], ["Ga", 0.6494, 0.2827, 0.756], ["Dy", 0.3612, 0.5541, 0.8028], ["O", 0.6505, 0.8225, 0.9612], ["N", 0.0044, 0.0021, 0.6199], ["O", 0.0589, 0.9653, 0.8028], ["O", 0.3389, 0.2267, 0.9654], ["Dy", 0.0056, 0.4066, 0.8023], ["Dy", 0.3641, 0.9778, 0.7027], ["Dy", 0.4663, 0.8176, 0.9382], ["Ga", 0.1537, 0.1917, 0.629], ["Dy", 0.159, 0.4861, 0.6382], ["O", 0.6631, 0.3314, 0.6144], ["Dy", 0.1569, 0.8365, 0.8103], ["Dy", 0.471, 0.2445, 0.8224], ["N", 0.9937, 0.109, 0.7441], ["Ga", 0.9539, 0.7949, 0.6981], ["O", 0.1965, 0.8302, 0.9617], ["O", 0.6242, 0.392, 0.7848], ["O", 0.7739, 0.2956, 0.891], ["O", 0.6456, 0.9786, 0.9158], ["N", 0.261, 0.3474, 0.9173]]}, "definitions": "The barrier for holes is the channel's valence edge less the insulator's, and that for electrons is the insulator's conduction edge less the channel's. By our own rule, the glass's valence edge passes over one filled level for every 20 anions, which in oxides usually puts it 0.2 to 0.7 eV under the highest, and with nitrogen can put it further. Its conduction edge passes over up to as many empty levels that are spread over fewer than ten atoms.", "run_times": ["r²SCAN and HSE06 on the channel's crystal in our DFT code (4 atoms): 11 s on 16 vCPUs (Intel Xeon).", "melt, quench and vibrations of the glass with PET-MAD, 6 runs (106 atoms): 939 to 1,050 s each on 4 vCPUs (Intel Xeon).", "r²SCAN relaxation of the glass in our DFT code, 6 runs (106 atoms): 121 to 593 s each on 16 vCPUs (AMD EPYC, Intel Xeon).", "levels of the glass in our DFT code, once with HSE06 and twice with dielectric-dependent PBE0, 6 runs (106 atoms): 275 to 539 s each on 16 vCPUs (AMD EPYC).", "melt and quench of the insulator on the channel with PET-MAD, 10 runs (291 atoms): 633 to 2,112 s each on 16 vCPUs (AMD EPYC, Intel Xeon).", "r²SCAN relaxation of the stack in our DFT code, 10 runs (381 atoms): 438 to 1,362 s each on 16 vCPUs (AMD EPYC, Intel Xeon)."]}